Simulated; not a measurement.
{"formula": "SrBi4S7", "space_group": "Cm", "property": "infrared spectrum", "method": {"name": "r²SCAN+rVV10, from the harmonic vibrations at Γ and the Born charges, with the response to a field in r²SCAN", "program": "dft", "known_error": "In our tests of r²SCAN on 200 measured infrared and Raman lines of 41 crystals, half of the frequencies were within 1.6% and nine in ten within 7%, soft ones worst, but no intensity was compared with a measurement."}, "notes": ["By symmetry, the optical modes are 22A′ + 11A″, seen in both Raman and infrared spectra.", "Only a few kinds of bond are examined in naming a mode's motion, so it may also stretch others.", "The lines are at their harmonic, transverse frequencies. Stability away from Γ wasn't calculated. Intensities are areas, averaged over directions and for a mole of the formula as it's written. A relative one has the largest as 100. Brackets give the direction of the field that is absorbed. Only the main shares of the kinetic energy are given.", "r²SCAN can greatly overstate the polar distortion of a salt of Pb or Bi, and the frequencies and the static permittivity may then be well off.", "The values leave out spin–orbit coupling.", "The remaining notes are on the crystal's structure and ground state.", "Without spin–orbit coupling, the gap in r²SCAN+rVV10 of a compound of Pb, Bi or Po can be far wider than the real one, as it is in PbTe and Bi₂Te₃.", "With spin–orbit coupling a gap in r²SCAN+rVV10 is usually too narrow, so it needn't be nearer the real one than the gap without."], "caution": "Some of these results are doubtful; see the notes after them.", "values": {"infrared_active_lines": 33, "strongest_line_cm-1": 164, "its_intensity_km_per_mol": 1996, "total_intensity_km_per_mol": 9301, "highest_polar_longitudinal_frequency_cm-1": 297, "lines": [{"frequency_cm-1": 9, "symmetry": "A″ (∥ b)", "relative_intensity": 8, "raman_active": true, "kinetic_energy": "Bi 84%"}, {"frequency_cm-1": 31, "symmetry": "A′ (⊥ b)", "relative_intensity": 2, "raman_active": true, "kinetic_energy": "Bi 73%, S 19%"}, {"frequency_cm-1": 42, "symmetry": "A″ (∥ b)", "relative_intensity": 0, "raman_active": true, "kinetic_energy": "Bi 96%"}, {"frequency_cm-1": 44, "symmetry": "A″ (∥ b)", "relative_intensity": 0, "raman_active": true, "kinetic_energy": "Bi 98%"}, {"frequency_cm-1": 49, "symmetry": "A′ (⊥ b)", "relative_intensity": 10, "raman_active": true, "kinetic_energy": "Bi 86%"}, {"frequency_cm-1": 59, "symmetry": "A′ (⊥ b)", "relative_intensity": 7, "raman_active": true, "kinetic_energy": "Bi 88%"}, {"frequency_cm-1": 69, "symmetry": "A′ (⊥ b)", "relative_intensity": 4, "raman_active": true, "kinetic_energy": "Bi 55%, Sr 28%, S 17%"}, {"frequency_cm-1": 71, "symmetry": "A′ (⊥ b)", "relative_intensity": 1, "raman_active": true, "kinetic_energy": "Bi 54%, Sr 31%, S 15%"}, {"frequency_cm-1": 72, "symmetry": "A″ (∥ b)", "relative_intensity": 20, "raman_active": true, "kinetic_energy": "Sr 52%, Bi 31%, S 17%"}, {"frequency_cm-1": 92, "symmetry": "A′ (⊥ b)", "relative_intensity": 2, "raman_active": true, "kinetic_energy": "Bi 89%"}, {"frequency_cm-1": 94, "symmetry": "A″ (∥ b)", "relative_intensity": 97, "raman_active": true, "kinetic_energy": "S 90%", "motion": "stretches Bi–S"}, {"frequency_cm-1": 108, "symmetry": "A′ (⊥ b)", "relative_intensity": 66, "raman_active": true, "kinetic_energy": "S 68%, Bi 30%", "motion": "stretches Bi–S"}, {"frequency_cm-1": 110, "symmetry": "A′ (⊥ b)", "relative_intensity": 10, "raman_active": true, "kinetic_energy": "Bi 73%, S 22%"}, {"frequency_cm-1": 145, "symmetry": "A′ (⊥ b)", "relative_intensity": 0, "raman_active": true, "kinetic_energy": "Sr 63%, Bi 24%"}, {"frequency_cm-1": 145, "symmetry": "A″ (∥ b)", "relative_intensity": 46, "raman_active": true, "kinetic_energy": "S 80%, Sr 16%", "motion": "stretches Bi–S"}, {"frequency_cm-1": 156, "symmetry": "A′ (⊥ b)", "relative_intensity": 14, "raman_active": true, "kinetic_energy": "S 84%", "motion": "stretches Bi–S"}, {"frequency_cm-1": 164, "symmetry": "A′ (⊥ b)", "relative_intensity": 100, "raman_active": true, "kinetic_energy": "S 81%, Bi 15%", "motion": "stretches Bi–S"}, {"frequency_cm-1": 179, "symmetry": "A″ (∥ b)", "relative_intensity": 19, "raman_active": true, "kinetic_energy": "S 88%", "motion": "stretches Bi–S"}, {"frequency_cm-1": 188, "symmetry": "A′ (⊥ b)", "relative_intensity": 2, "raman_active": true, "kinetic_energy": "S 83%"}, {"frequency_cm-1": 189, "symmetry": "A″ (∥ b)", "relative_intensity": 0, "raman_active": true, "kinetic_energy": "S 99%", "motion": "stretches Bi–S"}, {"frequency_cm-1": 198, "symmetry": "A′ (⊥ b)", "relative_intensity": 0, "raman_active": true, "kinetic_energy": "S 91%", "motion": "stretches Bi–S"}, {"frequency_cm-1": 212, "symmetry": "A′ (⊥ b)", "relative_intensity": 41, "raman_active": true, "kinetic_energy": "S 82%", "motion": "stretches Bi–S"}, {"frequency_cm-1": 219, "symmetry": "A″ (∥ b)", "relative_intensity": 1, "raman_active": true, "kinetic_energy": "S 98%", "motion": "stretches Bi–S"}, {"frequency_cm-1": 224, "symmetry": "A″ (∥ b)", "relative_intensity": 0, "raman_active": true, "kinetic_energy": "S 97%", "motion": "stretches Bi–S"}, {"frequency_cm-1": 230, "symmetry": "A′ (⊥ b)", "relative_intensity": 3, "raman_active": true, "kinetic_energy": "S 96%", "motion": "stretches Bi–S"}, {"frequency_cm-1": 235, "symmetry": "A″ (∥ b)", "relative_intensity": 2, "raman_active": true, "kinetic_energy": "S 95%"}, {"frequency_cm-1": 239, "symmetry": "A′ (⊥ b)", "relative_intensity": 4, "raman_active": true, "kinetic_energy": "S 91%"}, {"frequency_cm-1": 243, "symmetry": "A′ (⊥ b)", "relative_intensity": 1, "raman_active": true, "kinetic_energy": "S 95%", "motion": "stretches Bi–S"}, {"frequency_cm-1": 251, "symmetry": "A′ (⊥ b)", "relative_intensity": 0, "raman_active": true, "kinetic_energy": "S 96%", "motion": "stretches Bi–S"}, {"frequency_cm-1": 269, "symmetry": "A′ (⊥ b)", "relative_intensity": 0, "raman_active": true, "kinetic_energy": "S 92%", "motion": "stretches Bi–S"}, {"frequency_cm-1": 272, "symmetry": "A′ (⊥ b)", "relative_intensity": 0, "raman_active": true, "kinetic_energy": "S 95%", "motion": "stretches Bi–S"}, {"frequency_cm-1": 281, "symmetry": "A′ (⊥ b)", "relative_intensity": 1, "raman_active": true, "kinetic_energy": "S 95%", "motion": "stretches Bi–S"}, {"frequency_cm-1": 291, "symmetry": "A′ (⊥ b)", "relative_intensity": 3, "raman_active": true, "kinetic_energy": "S 96%", "motion": "stretches Bi–S"}]}, "structure": {"cell": {"a": 13.95, "b": 4.025, "c": 11.572, "beta": 102.98}, "sites": [["Sr", "2a", 0, 0, 0], ["Bi", "2a", 0.1485, 0, 0.4674], ["Bi", "2a", 0.2497, 0, 0.8687], ["Bi", "2a", 0.4378, 0, 0.5933], ["Bi", "2a", 0.7695, 0, 0.198], ["S", "2a", 0.0708, 0, 0.6774], ["S", "2a", 0.1468, 0, 0.2313], ["S", "2a", 0.3769, 0, 0.0832], ["S", "2a", 0.5137, 0, 0.4023], ["S", "2a", 0.6483, 0, 0.9776], ["S", "2a", 0.808, 0, 0.4601], ["S", "2a", 0.8453, 0, 0.7809]], "relaxed_in": "r²SCAN+rVV10", "starting_structure": "a calculated one from the Alexandria database"}, "ground_state": {"method": "r²SCAN+rVV10", "program": "dft", "energy_above_hull_meV_per_atom": 36, "magnetic_order": "none"}, "notes_on_the_results": {"notes": ["The second strongest line, at 94 cm⁻¹, is 97% as strong as the strongest, so a small error could make them change places.", "The Born charges, as means over directions and each element's atoms, are 2.59 for Sr, 5.08 for Bi and −3.28 for S. A line's dipole needn't follow from the mean Born charges, since their principal values run from 1.91 to 3.73 for Sr, from 2.37 to 6.97 for Bi and from −4.88 to −1.46 for S.", "The polar mode at 9 cm⁻¹ is so soft that a small error in the forces would move it far.", "The lowest vibration at Γ, at 9 cm⁻¹, is too near zero to tell whether the crystal would distort.", "In this method a strain lowers the structure's energy, so it is mechanically unstable, and these values are for it undistorted."]}, "run_times": {"this_property": ["r²SCAN+rVV10 finite-difference Γ-point phonons with their ground state, 2 runs (12 atoms): 3.6 min (80 k-points) and 22 min (320 k-points) on 16 vCPUs.", "r²SCAN DFPT permittivity and Born charges with their ground state (12 atoms, 80 k-points, 240-point k-mesh for the density and further k-points of its own for the field's response): 4.9 min on 4 vCPUs (AMD EPYC 9R45).", "Together these used 7.2 vCPU-hours."]}}